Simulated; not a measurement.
{"formula": "Mg30MnFeO32", "space_group": "P4/mmm", "property": "magnetic ground state among collinear orders", "method": {"name": "r²SCAN+U (U = 1.7 eV on Mn and 2.5 eV on Fe)", "program": "dft", "known_error": "On oxides and halides with a U in our tests, it told rightly whether a magnet has a net moment or is an antiferromagnet in 158 of 184, missed measured ordered moments by 0.3 μB on average, and gave an order to 10 of 11 that really have none. Its competing phases and elements may have used any of our builds. Put on one zero, their energies agreed within 0.13 meV per atom in nine of ten, but about one magnetic run in fifty ended in another state."}, "notes": ["The moments are spins alone, and a site's is that within a sphere whose radius is about 0.4 of its atom's shortest bond.", "A label such as O6 counts that element's sites, in the structure's order.", "In our tests on oxides, the gap in r²SCAN with a U missed measured ones by 0.5 eV on average, and was about as often too wide as too narrow."], "caution": "Some of these results are doubtful; see the notes after them.", "structure": {"cell": {"a": 8.446, "c": 8.425}, "sites": [["Mg", "1a", 0, 0, 0], ["Mg", "1b", 0, 0, 0.5], ["Mg", "2e", 0, 0.5, 0.5], ["Mg", "2f", 0, 0.5, 0], ["Mg", "4j", 0.2489, 0.2489, 0], ["Mg", "4k", 0.2502, 0.2502, 0.5], ["Mg", "8s", 0.2498, 0, 0.2503], ["Mg", "8t", 0.2476, 0.5, 0.2511], ["Mn", "1c", 0.5, 0.5, 0], ["Fe", "1d", 0.5, 0.5, 0.5], ["O", "2g", 0, 0, 0.2498], ["O", "2h", 0.5, 0.5, 0.2563], ["O", "4i", 0, 0.5, 0.2497], ["O", "4l", 0.2491, 0, 0], ["O", "4m", 0.249, 0, 0.5], ["O", "4n", 0.2439, 0.5, 0], ["O", "4o", 0.2423, 0.5, 0.5], ["O", "8r", 0.2505, 0.2505, 0.2498]], "relaxed_in": "r²SCAN+U (U = 1.7 eV on Mn and 2.5 eV on Fe)", "starting_structure": "a calculated one from the Materials Project"}, "values": {"magnetic_order": "ferrimagnetic", "kind_of_order_is_decided_in_this_method": false, "net_moment_μB_per_formula_unit": 1.0, "magnetisation_T": 0.019, "site_moments_μB": {"Mn": 4.19, "Fe": -3.39, "O6": 0.04, "O7": -0.03}, "list_of_orders": [{"order": "the ground state's order (spins opposed in all of the Fe–Mn pairs at 4.21 Å and none of the Mn–Mn pairs at 8.45 Å)", "energy_meV_per_magnetic_atom": -33}, {"order": "spins opposed in all of the Fe–Mn pairs at 4.21 Å and half of the Mn–Mn pairs at 8.45 Å", "energy_meV_per_magnetic_atom": -33}, {"order": "spins opposed in all of the Fe–Mn pairs at 4.21 Å and all of the Mn–Mn pairs at 8.45 Å", "energy_meV_per_magnetic_atom": -33}, {"order": "parallel spins", "energy_meV_per_magnetic_atom": 0}]}, "ground_state": {"method": "r²SCAN+U", "program": "dft", "energy_above_hull_meV_per_atom": 6}, "notes_on_the_results": {"notes": ["By their coarse meshes of k-points, the list's energies can be several meV off.", "The lowest calculated mixture of competing phases rests on the fitted energy of Fe, with which that metal's compounds are usually off by 0.1 eV for each of its atoms, and seldom by over 0.3. Alloys and other metal-rich compounds of Fe are left out in r²SCAN+U, and one of them might lower the mixture.", "The magnetic order is undecided, since the lowest states are too close to rank with confidence. One of them has opposed spins and no net moment, and the values are for another. Spins are opposed in all of the Fe–Mn pairs at 4.21 Å. The pairs that O bridges at over 140° are Fe–O–Mn at 4.21 Å (180°), all opposed.", "This is the lowest state found from nine collinear starts. The list's distances and energies, per Mn or Fe atom, are from rougher runs with fewer k-points, on the structure relaxed from parallel spins. With the full k-points, and relaxed only where that promised a gain, this state lies 33 meV per Mn or Fe atom below parallel spins. Relaxing this order promised next to no gain, so its structure is the one to which the parallel start relaxed. The list leaves out further states, from −16.9 up.", "The electrons with a U may settle in several states, and this is the lowest that a search found in this cell."]}}